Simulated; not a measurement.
{"formula": "Ag2InBS4", "space_group": "I-4", "property": "phonon spectrum", "method": {"name": "harmonic phonons by finite displacements in r²SCAN", "program": "The DFT code for the forces and phonopy 4.13 for the dynamical matrices, with our own scripts for the force constants, their interpolation and the sums", "known_error": "In our tests of r²SCAN on insulators without moments, the highest optical frequency at Γ, without any longitudinal shift, was typically 1.3% from the measured one (91 crystals) and the entropy at 298 K 1.2% (62), with nine in ten within about 6 and 4%, but one soft polar mode was 30% too low. Those tests had phonopy's usual interpolation, and not this one, which hasn't been tested against measurement. It's least sure for the softest sound waves, which it can make too stiff or too soft, and so for the displacements, above all in layers, chains or molecules."}, "notes": ["The force constants are from frozen waves at 4 distinct wavevectors, on a superlattice that is at least 11 Å across.", "The LO–TO splitting is from Born charges and ε∞ found by perturbation theory with r²SCAN.", "The optical frequencies at Γ are without the shift of the longitudinal modes.", "The sums over the modes are given whether or not the crystal survives to each temperature, and leave out anharmonicity and thermal expansion.", "An instability between the calculated wavevectors could be missed, as could a weak one to a uniform strain.", "The Debye temperature is that of a Debye spectrum with the same mean frequency, and can lie far from the usual one, which rests on the sound waves.", "Wavevectors q are in the reciprocal axes of the conventional cell.", "The remaining notes are on the crystal's structure and ground state.", "r²SCAN puts Cu's and Ag's filled d levels too high, so such a compound's gap is typically 0.6 to 1.1 eV too narrow, and can close."], "values": {"has_imaginary_modes": false, "highest_frequency_cm-1": 625, "optical_frequencies_at_gamma_cm-1": [28, 28, 58, 71, 95, 95, 170, 170, 193, 242, 242, 258, 289, 303, 350, 350, 350, 400, 573, 595, 595], "highest_longitudinal_frequency_at_gamma_cm-1": 621, "frequencies_at_zone_boundary_cm-1": {"q = (1/2, 0, 1/2)": [31, 40, 50, 56, 60, 73, 85, 95, 111, 138, 188, 213, 235, 241, 253, 292, 302, 337, 348, 353, 404, 574, 609, 618], "q = (0, 0, 1)": [33, 33, 51, 51, 52, 53, 93, 93, 117, 186, 186, 200, 238, 238, 254, 284, 310, 332, 343, 343, 406, 596, 612, 612], "q = (1/2, 1/2, 0)": [41, 42, 45, 46, 55, 61, 84, 96, 112, 180, 189, 217, 234, 237, 242, 285, 306, 328, 345, 353, 409, 592, 603, 625]}, "dispersion_cm-1": {"(ζ, 0, 0)": {"ζ = 0": [0, 0, 0, 28, 28, 58, 71, 95, 96, 170, 188, 193, 242, 249, 258, 289, 303, 349, 350, 353, 400, 573, 595, 621], "ζ = 1/4*": [26, 30, 34, 42, 56, 65, 75, 92, 96, 157, 188, 203, 238, 244, 256, 289, 305, 345, 348, 354, 402, 573, 601, 619], "ζ = 1/2*": [37, 43, 48, 54, 64, 71, 89, 96, 103, 140, 189, 210, 236, 244, 252, 292, 303, 337, 347, 352, 404, 576, 609, 617], "ζ = 3/4*": [38, 44, 49, 51, 57, 59, 93, 95, 113, 159, 187, 210, 238, 241, 253, 291, 305, 331, 345, 348, 405, 587, 612, 614], "ζ = 1": [33, 33, 51, 51, 52, 53, 93, 93, 117, 186, 186, 200, 238, 238, 254, 284, 310, 332, 343, 343, 406, 596, 612, 612]}, "(ζ, ζ, 0)": {"ζ = 0": [0, 0, 0, 28, 28, 58, 71, 95, 96, 170, 188, 193, 242, 249, 258, 289, 303, 349, 350, 353, 400, 573, 595, 621], "ζ = 1/8*": [20, 21, 33, 35, 46, 61, 72, 92, 96, 173, 175, 201, 241, 246, 257, 289, 305, 344, 352, 354, 401, 573, 599, 619], "ζ = 1/4*": [29, 36, 42, 45, 65, 72, 81, 87, 100, 164, 180, 210, 237, 241, 253, 288, 308, 336, 352, 352, 404, 577, 607, 616], "ζ = 3/8*": [38, 43, 44, 47, 61, 65, 83, 94, 108, 171, 187, 217, 232, 238, 246, 286, 307, 330, 347, 353, 408, 586, 606, 621], "ζ = 1/2": [41, 42, 45, 46, 55, 61, 84, 96, 112, 180, 189, 217, 234, 237, 242, 285, 306, 328, 345, 353, 409, 592, 603, 625]}, "(0, 0, ζ)": {"ζ = 0": [0, 0, 0, 28, 28, 59, 71, 95, 95, 170, 170, 217, 242, 242, 258, 289, 303, 349, 349, 353, 400, 595, 595, 595], "ζ = 1/4*": [14, 14, 32, 32, 34, 60, 71, 94, 94, 172, 172, 215, 242, 242, 258, 291, 301, 349, 349, 351, 401, 595, 598, 598], "ζ = 1/2*": [24, 24, 41, 41, 49, 60, 84, 93, 93, 178, 178, 210, 241, 241, 256, 294, 298, 344, 346, 346, 403, 595, 604, 604], "ζ = 3/4*": [31, 31, 48, 48, 52, 56, 93, 93, 107, 184, 184, 204, 239, 239, 255, 287, 306, 336, 344, 344, 405, 595, 610, 610], "ζ = 1": [33, 33, 51, 51, 52, 53, 93, 93, 117, 186, 186, 200, 238, 238, 254, 284, 310, 332, 343, 343, 406, 596, 612, 612]}}, "density_of_states": {"bin_width_cm-1": 40, "percent_of_modes": [7, 19, 12, 2, 6, 9, 8, 8, 12, 0, 4, 0, 0, 0, 4, 8]}, "mean_frequency_cm-1": 238, "mean_frequency_by_element_cm-1": {"Ag": 69, "In": 123, "B": 547, "S": 273}, "debye_temperature_of_the_mean_frequency_K": 456, "widest_gap_cm-1": 164, "branch_groups": [{"branches": 9, "range_cm-1": [0, 117], "kinetic_energy_percent": {"Ag": 61, "In": 26, "S": 11}}, {"branches": 3, "range_cm-1": [139, 219], "kinetic_energy_percent": {"S": 80}}, {"branches": 3, "range_cm-1": [227, 258], "kinetic_energy_percent": {"S": 87}}, {"branches": 2, "range_cm-1": [284, 310], "kinetic_energy_percent": {"S": 91}}, {"branches": 3, "range_cm-1": [327, 354], "kinetic_energy_percent": {"S": 92}}, {"branches": 1, "range_cm-1": [400, 409], "kinetic_energy_percent": {"S": 98}}, {"branches": 3, "range_cm-1": [573, 625], "kinetic_energy_percent": {"B": 86, "S": 14}}], "zero_point_energy_meV_per_atom": 44.2, "vibrational_free_energy_meV_per_atom": {"50 K": 43, "100 K": 38, "200 K": 19, "298 K": -10, "600 K": -138, "1000 K": -365}, "vibrational_entropy_J_per_K_mol_atoms": {"50 K": 5.8, "100 K": 12.8, "200 K": 23.9, "298 K": 32.1, "600 K": 48.1, "1000 K": 60.6}, "isochoric_heat_capacity_J_per_K_mol_atoms": {"50 K": 7.7, "100 K": 12.9, "200 K": 19.0, "298 K": 21.6, "600 K": 24.0, "1000 K": 24.6}, "isochoric_specific_heat_at_298_K_J_per_g_K": 0.368, "mean_on_site_force_constant_N_per_m": {"Ag": 45, "In": 154, "B": 203, "S": 164}, "rms_displacement_along_one_axis_at_298_K_Å": {"Ag": 0.167, "In": 0.109, "B": 0.098, "S": 0.111}, "rms_displacement_along_one_axis_at_0_K_Å": {"Ag": 0.054, "In": 0.042, "B": 0.06, "S": 0.052}, "rms_displacement_by_axis_at_298_K_Å": {"Ag": {"c": 0.166, "perpendicular to c": 0.167}, "In": {"c": 0.107, "perpendicular to c": 0.111}, "B": {"c": 0.098, "perpendicular to c": 0.098}, "S": {"c": 0.12, "perpendicular to c": 0.106}}}, "structure": {"cell": {"a": 5.657, "c": 10.108}, "sites": [["Ag", "2a", 0, 0, 0], ["Ag", "2c", 0, 0.5, 0.25], ["In", "2b", 0, 0, 0.5], ["B", "2d", 0, 0.5, 0.75], ["S", "8g", 0.1993, 0.2954, 0.6437]], "relaxed_in": "r²SCAN", "starting_structure": "a calculated one, made by putting other elements into a structure from the Materials Project or the Crystallography Open Database and relaxing it with the learned potential PET-OMat"}, "ground_state": {"method": "r²SCAN", "program": "dft", "energy_above_hull_meV_per_atom": 23, "magnetic_order": "none"}, "notes_on_the_results": {"notes": ["For the interpolation, each force constant, apart from the dipoles' part, which is summed by Ewald's method, is shared among its pair's periodic images, with weights that fall as the seventh power of their distance, and the shares are then adjusted to meet Born and Huang's conditions of rotational invariance and zero stress. That leaves the modes at the superlattice's own wavevectors as they were calculated.", "The zone's boundary is listed only where a wave doubles the cell. The softest mode there has 67% of its kinetic energy on Ag, 16% on S and 16% on In. Ag moves furthest.", "The dispersion's lines are in the reciprocal axes of the conventional cell, and run from Γ up to the wave that doubles the primitive cell. A point with * is interpolated, which is least sure for the lowest branches, and can make a real mode imaginary, or an imaginary one real. At ζ = 0 the longitudinal modes have their shift for that direction."]}, "run_times": {"this_property": ["r²SCAN single point, 15 runs (8 atoms, 128 k-points): 13 to 28 s each on 4 vCPUs (AMD EPYC), summing to 5.5 min.", "r²SCAN single point, 44 runs (16 atoms, 64 k-points): 9 to 17 s each on 16 vCPUs (AMD EPYC), summing to 8.3 min.", "r²SCAN DFPT permittivity and Born charges with their ground state (8 atoms, 5×5×5 k-mesh, further k-points of its own for the field's response): 2.7 min on 4 vCPUs (AMD EPYC 7R43).", "phonopy, phonon spectrum and thermal properties from given force constants (8 atoms): 3 s on 4 vCPUs (AMD EPYC).", "phonopy, phonon spectrum and thermal properties from given force constants (8 atoms): 14 s on 1 vCPU (Intel Xeon).", "phonopy, phonon density of states from given force constants (8 atoms): 6 s on 1 vCPU (Intel Xeon).", "phonopy, phonon dispersion from given force constants (8 atoms): 1 s on 1 vCPU (Intel Xeon).", "Together these used 2.8 vCPU-hours."]}}